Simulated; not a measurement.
{"formula": "KCaCdBr5", "space_group": "C2/c", "property": "band gap", "method": {"name": "HSE06, without phonons or spin–orbit coupling, but for the values that name the coupling", "program": "dft"}, "notes": ["The change that spin–orbit coupling makes to the gap is from HSE06 made self-consistent with it."], "values": {"band_gap_eV": 4.56, "gap_type": "direct", "valence_top_at": "Γ", "conduction_bottom_at": "Γ", "least_direct_gap_eV": 4.56, "band_gap_with_spin_orbit_eV": 4.44, "least_direct_gap_with_spin_orbit_eV": 4.44}, "structure": {"cell": {"a": 9.327, "b": 12.521, "c": 10.224, "beta": 112.34}, "sites": [["K", "4e", 0, 0.3495, 0.25], ["Ca", "4a", 0, 0, 0], ["Cd", "4e", 0, 0.682, 0.25], ["Br", "4e", 0, 0.0903, 0.25], ["Br", "8f", 0.1323, 0.2065, 0.6142], ["Br", "8f", 0.1808, 0.4393, 0.9556]], "relaxed_in": "r²SCAN+rVV10", "starting_structure": "a calculated one from the Alexandria database"}, "ground_state": {"method": "r²SCAN+rVV10", "program": "dft", "energy_above_hull_meV_per_atom": 58, "band_gap_eV": 3.87, "magnetic_order": "none"}, "notes_on_the_results": {"on_the_method": {"known_error": "In our tests on ten ionic halides to which it gave 4 to 6 eV, HSE06 was 1.1 to 2.6 eV narrower than the measured band gap."}}, "run_times": {"this_property": ["HSE06 single point with band energies, 2 runs (16 atoms): 21 s (12 k-points, bands at 4 k-points) and 23 s (9 k-points, bands at 5 k-points) on 16 vCPUs (Intel Xeon).", "r²SCAN+SOC single point with band energies (16 atoms, 16 k-points, with a search for the band edges over many further k-points): 22 s on 16 vCPUs (Intel Xeon).", "HSE06+SOC single point (16 atoms, 9 k-points): 94 s on 16 vCPUs (Intel Xeon).", "r²SCAN single point (16 atoms, 3×3×3 k-mesh): 19 s on 4 vCPUs (Intel Xeon).", "r²SCAN single point (16 atoms, 84 k-points): 18 s on 16 vCPUs (Intel Xeon).", "r²SCAN single point with band energies (16 atoms, 3×3×3 k-mesh, bands at 51 k-points): 17 s on 16 vCPUs (Intel Xeon).", "r²SCAN single point with band energies (16 atoms, 3×3×3 k-mesh, bands at 5 k-points): 20 s on 4 vCPUs (Intel Xeon).", "Together these used 55 vCPU-minutes."]}}